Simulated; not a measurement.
{"formula": "Sc3InN2", "space_group": "P6_3/mmc", "property": "electron–phonon coupling and superconductivity", "method": {"name": "Harmonic phonons and their coupling to the electrons by linear response in r²SCAN, without spin–orbit coupling, and then the isotropic Eliashberg equations, with an assumed μ* of 0.13, the conventional value (arXiv:cond-mat/9604124), which we take at the phonons' root mean square energy", "program": "dft", "known_error": "In our tests on 39 superconductors it gave 0.3 to 5.5 times the measured transition temperature, and typically 1.3 times, on 20 its λ was typically 1.5 times the value inferred from experiment, and a few metals that hardly superconduct, or don't, got transitions of up to 12 K."}, "notes": ["The mesh of phonons stands for a supercell 13 Å wide. The electrons' smearing of 0.4 eV, with which the phonons were calculated, can hide a weak charge-density wave. For the sums over the Fermi surface, the phonons and their coupling were interpolated onto a much denser mesh.", "The anisotropic transition temperature is from equations that let the gap vary over the Fermi surface, and follow the density of states away from the Fermi level.", "With an eighth of the points on the mesh for the Fermi surface, λ comes out within 1%. The full mesh's density of states is within 3% of the converged one. The phonons' own mesh wasn't refined. At q = (0, 0, 0.5) and q = (0.5, 0, 0.5) in the reciprocal axes of the cell that is given, where a distortion would double the primitive cell, the phonons are merely interpolated, so an instability there could be missed.", "A transition temperature of zero means that none was found down to 0.1 K."], "structure": {"cell": {"a": 3.236, "c": 20.036}, "sites": [["Sc", "2a", 0, 0, 0], ["Sc", "4f", "1/3", "2/3", 0.1235], ["In", "2b", 0, 0, 0.25], ["N", "4f", "1/3", "2/3", 0.5667]], "relaxed_in": "r²SCAN", "starting_structure": "a calculated one from the Open Quantum Materials Database"}, "values": {"electron_phonon_coupling_lambda": 0.28, "lambda_by_the_element_that_moves": {"Sc": 0.1, "In": 0.11, "N": 0.07}, "three_lowest_branches_share_of_lambda_percent": 30, "most_strongly_coupled_share_of_the_zone_that_gives_half_of_lambda_percent": 42, "superconducting_temperature_K": 0.0, "superconducting_temperature_at_other_mu_star_K": {"0.10": 0, "0.16": 0}, "superconducting_temperature_anisotropic_K": 0.11, "sommerfeld_coefficient_with_phonon_enhancement_mJ_per_K2_per_mol_of_formula_units": 6.3, "states_of_both_spins_at_fermi_level_per_eV_per_atom": 0.35, "plasma_energy_eV": 4.1, "root_mean_square_fermi_speed_1e6_m_per_s": 0.53, "coupling_weighted_logarithmic_mean_phonon_energy_meV": 24, "coupling_weighted_root_mean_square_phonon_energy_meV": 36, "lambda_times_mean_square_phonon_energy_meV2": 360, "phonon_energy_below_which_half_of_lambda_lies_meV": 28, "highest_phonon_energy_meV": 69}, "ground_state": {"method": "r²SCAN", "program": "dft", "energy_above_hull_meV_per_atom": 6, "magnetic_order": "none"}, "run_times": {"this_property": ["r²SCAN single point, 2 runs (12 atoms): 8 s (98 k-points) and 19 s (675 k-points) on 4 vCPUs.", "r²SCAN relaxation (12 atoms, 288 k-points, 5 steps): 11 s on 16 vCPUs (Intel Xeon).", "r²SCAN DFPT electron–phonon coupling with its ground state, Boltzmann resistivity and Eliashberg equations (12 atoms, 432 k-points, 16-point q-mesh, 8,192-point fine k- and q-mesh): 55 min on 60 vCPUs (AMD EPYC).", "Together these used 55 vCPU-hours."]}}